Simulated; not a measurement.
{"formula": "C6H12Cl2CuN4O4", "space_group": "P2_1/c", "property": "Bader charges", "method": {"name": "r²SCAN+rVV10, with Bader's analysis of the density", "program": "our DFT code", "known_error": "In our tests on over 100 crystals, our DFT code's and VASP's mean charges of an element differed by 0.01 e in the median, and by about 0.3 e at most, in perchlorates, where our DFT code's match a calculation with all the electrons."}, "notes": ["Sites are numbered by element in the order of the structure's list, and are given only where an element's atoms differ by 0.05 e or more.", "A Bader charge is not an oxidation state: in a salt it's usually smaller, and in an alloy it also counts how the atoms share the space.", "Our own script averages the atoms' charges, and gives any maximum of the density on a bond between two like atoms of a non-metal or metalloid to those atoms.", "The remaining notes are on the crystal's structure and ground state.", "r²SCAN binds monovalent Cu in oxides too weakly against divalent Cu and the metal, by about 0.1 eV for each Cu atom in our test against measurement. So it makes Cu₂O unstable against CuO and Cu, though the real one is stable. r²SCAN binds monovalent Cu in halides too weakly against divalent Cu and the metal, by 0.3 to 0.5 eV for each Cu atom in our tests against measurement. So it makes the real CuCl, CuBr and CuI unstable, and halides with less Cu too stable.", "Without a U, the gap in r²SCAN+rVV10 of a compound with moments on an open d shell can be several times too narrow.", "r²SCAN+rVV10 can choose the wrong magnetic order, or give one to a crystal that really has none."], "caution": "The crystal's structure or ground state is in some doubt; see the notes after the results.", "values": {"mean_charges_e": {"Cu": 1.27, "C": 1.01, "O": -1.22, "N": -1.33, "H": 0.37, "Cl": -0.76}, "charges_of_unlike_sites_e": {"C1": 1.53, "C2": 1.53, "C3": -0.04, "H1": 0.51, "H2": 0.49, "H3": 0.49, "H4": 0.1, "H5": 0.49, "H6": 0.13}, "mean_basin_volumes_Å3": {"Cu": 9.7, "C": 6.6, "O": 14.8, "N": 15.6, "H": 3.7, "Cl": 33.2}}, "structure": {"cell": {"a": 8.265, "b": 7.292, "c": 10.769, "beta": 119.3}, "sites": [["Cu", "2a", 0, 0, 0], ["C", "4e", 0.166, 0.1748, 0.4576], ["C", "4e", 0.2162, 0.0278, 0.8603], ["C", "4e", 0.2991, 0.2025, 0.9404], ["O", "4e", 0.0515, 0.238, 0.4922], ["O", "4e", 0.1012, 0.5669, 0.3771], ["N", "4e", 0.1809, -0.0023, 0.443], ["N", "4e", 0.2757, 0.5267, 0.273], ["H", "4e", 0.0973, 0.5921, 0.9578], ["H", "4e", 0.2571, 0.5464, 0.8977], ["H", "4e", 0.2493, 0.6574, 0.2336], ["H", "4e", 0.3712, 0.2227, 0.3943], ["H", "4e", 0.3801, 0.0403, 0.7669], ["H", "4e", 0.4005, 0.1618, 0.0497], ["Cl", "4e", 0.3491, 0.5591, 0.731]], "relaxed_in": "r²SCAN+rVV10", "starting_structure": "a measured one from the Crystallography Open Database"}, "ground_state": {"method": "r²SCAN+rVV10", "program": "our DFT code", "energy_above_hull_meV_per_atom": 103, "magnetic_order": "ferromagnetic", "kind_of_order_is_decided_in_this_method": false}, "notes_on_the_results": {"notes": ["The remaining notes are on the crystal's structure and ground state.", "The magnetic order is undecided, since the lowest states are too close to rank with confidence."]}, "run_times": {"this_property": ["Our DFT code, r²SCAN+rVV10 single point with Bader charges (58 atoms, 72 k-points, spin-polarised): 46 s on 16 vCPUs (AMD EPYC)."]}}